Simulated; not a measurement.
{"property": "capture of carriers at a defect's level", "host": "wurtzite AlN", "formula": "AlN", "space_group": "P6_3mc", "defect": "Si on a site of Al next to Ti on a site of Al", "symbol": "Si_Al–Ti_Al", "level": "(+1/0)", "series": ["Capture at the levels of Si_Al–Ti_Al in wurtzite AlN", "Capture at the (+1/0) level of Si_Al in wurtzite AlN, alone and with a neighbouring defect", "Capture at the (+1/0) level of Ti_Al in wurtzite AlN, alone and with a neighbouring defect"], "method": "Every value is calculated by DFT, and not measured, in our plane-wave PAW DFT code. Each is under its method's name: the screened hybrid HSE06; DD-r²SCAN, which is r²SCAN with a share of 1/ε∞ = 0.236 of unscreened exact exchange; the middle-range hybrid HISS; or plain r²SCAN, whose gap is too narrow. The cell has 160 sites, on r²SCAN's lattice, with one mean-value k-point and smooth cutoffs centred on 480 eV (HSE06 and HISS) and 510 eV (DD-r²SCAN and r²SCAN). Each charge's start came from a search of many sites, shapes and spins in r²SCAN and HSE06, on an earlier build. HSE06 relaxed those starts. To find two states that a downhill path joins, one charge's structure is then given the other charge and relaxed. Each method relaxed both states at those spins, and followed each along the line through the minima, with closed shells kept unpolarised. Lower electronic states were searched for at both minima's structures, and not at the other points. The points take a looser SCF tolerance than the default, which moved a test's energy by under 0.2 meV. Where the carrier leaves its orbital on the defect, the difference of the two curves is extended as a straight line. Levels have Kumagai and Oba's correction (Phys. Rev. B 89, 195205), and count from that method's own band edges. The ions beyond the cell are added, as a second vibration that a point charge displaces, to the relaxation energies, Huang–Rhys factors, light, barriers and cross-sections. Cross-sections follow Alkauskas, Yan and Van de Walle (Phys. Rev. B 90, 075202), on each method's anharmonic curves. All take HSE06's electron–phonon coupling with the bands within 26 meV of the edge, uncorrected for the cell's charge, and a point charge's Sommerfeld factor at HSE06's harmonic mean mass. That analysis is by our own code. There is no spin–orbit coupling, dispersion term, vibrational entropy or narrowing of the gap by vibrations.", "lab_check": {"result": "This kind missed most of the marks that were set before it was compared with measurements. Only its levels passed. The figures are HSE06's, mostly for Si, Ge and GaN, and no gate oxide or silicon nitride was checked.", "levels": "Passed in HSE06 and DD-r²SCAN, and missed in the other two. 55 of 57 were found, and missed by 0.13 eV on average (10% of the gap), and by up to 0.67. DD-r²SCAN's missed by 0.13, HISS's by 0.18 and r²SCAN's by 0.28. Differences within a host missed by 0.14 eV, which is 90% of their mean size, though those over 0.2 eV had the right sign in 93% of pairs. The only three in oxides (Ga₂O₃ and ZnO) were all about 0.4 eV too shallow (34 to 71% of their depth). HSE06's gaps of GaN and AlN are 8% too narrow, and the other hybrids' 5 to 16% too wide. Oxides' gaps may be further off.", "relaxation_energies": "Missed. 20 were too large by 0.17 eV on average (53% of the measured mean), as an offset and not a factor, and the other hybrids' were larger still. In GaN about 0.07 eV of that comes from how the measured ones are defined. Changes within a host were good to 28%, and those over 0.1 eV had the right sign in 96% of pairs. Ten phonon energies were 37% too low, largely as they leave out the ions beyond the cell.", "light": "Missed. All 16 energies were too low, by 0.45 eV on average (17%; DD-r²SCAN's missed by 12% and HISS's by 11%) and by up to 1.3 in ZnO, though changes over 0.2 eV within a host all had the right sign. Ten widths in GaN were within 11% on average, but their order was unreliable.", "cross_sections": "Missed badly. 30 of 44 got a value. The 16 that release under three times their relaxation energy were off by a median factor of 10, and by up to 10⁵. The other 14 were off by a median factor of about 6,000, and by up to 10¹⁰ or more, nearly all too low, as were all 7 at attractive centres.", "barriers": "Missed. The cross-sections' own had a value for only 11, which missed by 0.02 eV on average, or as much as their size. Of the 16 classical barriers on the curves, 8 were under 0.1 eV, and the rest were 0.12 to 2.3 eV. So a high barrier or a small cross-section here doesn't show that the real capture is slow."}, "known_error": "A random sample, of 69 levels of 25 defects, was repeated in HSE06 in a cell about twice as large, at one k-point. In gaps over 2 eV the levels moved by 0.3% of the gap on average, the relaxation energies by 1.5% of their mean and the barriers by 5% of theirs. In narrower gaps those were 1.3%, 7% and 27%, the last mostly in a few cases. Cross-sections typically moved under twofold, but at worst by over 10⁵ (in Ge). By the later, fuller set of those repeats, about one in nine distances between the minima, and one in seven Huang–Rhys factors, moved by 10% or more. Searching 26 crossings in all coordinates changed their barriers by about 20% of their mean, and lowered 5 by over 0.1 eV. In a small cell, VASP's HSE06 repeated 172 sums of the two relaxation energies to 0.3% of their mean in the wider gaps, and to 0.5% in the narrower. In one more it ended in another electronic state, and was 55% higher. A barrier that rests on an extended curve is rough. Searching 61 defects again, with three times the random moves, found a lower state at 7 of their 183 stable charges (4%).", "definitions": "Q is the mass-weighted distance along the straight line from the higher charge's minimum (x = 0) to the lower's (x = 1). A charge's relaxation energy is its energy at the other's structure above its own minimum. Its phonon energy is from the cell's curvature along Q about that minimum, and its Huang–Rhys factor counts the phonons in its relaxation. A barrier on the curves is the least classical energy at which the two states meet, with the carrier at its band's edge. Tunnelling or a crossing off the line can make a real activation energy far lower, and a repulsive centre's field adds to it. Marcus's is (released − λ)²/4λ, for the mean relaxation energy λ, where the two are within twofold. A capture is inverted if it releases more than the final charge's relaxation energy. Light's energies are vertical ones, between the level and that band's edge. They're given where they lie in the gap and both charges keep the carrier on the defect, and don't show that it glows. A width is at half height, for a Gaussian. It takes one vibration along the line for all those in the cell, and so is narrower than they would give wherever soft and stiff ones both take part. A cross-section is for direct capture by many phonons alone, into one final structure, and is the coefficient over √(3kT/m), with the density-of-states mass. It leaves out capture through excited or hydrogen-like states, other vibrations, Auger capture and light, so a real one can be far larger. The carrier is taken to be in its band, though many oxides trap holes by themselves. A host's atom between the sites, with an empty site beside it, has sometimes just swung aside by about 1 Å, with its bonds whole. A small v is a vacancy.", "band_gap_eV": {"HSE06": 5.59, "DD-r²SCAN": 6.65, "HISS": 6.62, "r²SCAN": 4.91}, "level_above_valence_band_eV": {"HSE06": 4.36, "DD-r²SCAN": 4.77, "HISS": 4.72, "r²SCAN": 3.82}, "distance_between_the_minima_u½Å": {"HSE06": 1.02, "DD-r²SCAN": 0.95, "HISS": 0.95, "r²SCAN": 1.05}, "longest_move_of_an_atom_Å": {"HSE06": 0.11, "DD-r²SCAN": 0.11, "HISS": 0.11, "r²SCAN": 0.11}, "part_of_each_relaxation_energy_from_ions_beyond_the_cell_eV": 0.2, "states": [{"charge": 1, "net_spin_μB": 1, "structure_in_HSE06": "One Ti lies on a 4-fold site of Al, with 4 N at 1.95 to 2.06 Å. One Si lies on a 4-fold site of Al, with 4 N at 1.75 to 1.78 Å. Those two atoms are 3.18 Å apart.", "relaxation_energy_eV": {"HSE06": 0.78, "DD-r²SCAN": 0.84, "HISS": 0.88, "r²SCAN": 0.73}, "phonon_energy_meV": {"HSE06": 71, "DD-r²SCAN": 80, "HISS": 82, "r²SCAN": 65}, "Huang_Rhys_factor": {"HSE06": 10.0, "DD-r²SCAN": 9.8, "HISS": 10.0, "r²SCAN": 10.0}}, {"charge": 0, "net_spin_μB": 2, "structure_in_HSE06": "One Ti lies on a 4-fold site of Al, with 4 N at 2.06 to 2.18 Å. One Si lies on a 4-fold site of Al, with 4 N at 1.72 to 1.79 Å. Those two atoms are 3.17 Å apart.", "relaxation_energy_eV": {"HSE06": 0.74, "DD-r²SCAN": 0.81, "HISS": 0.85, "r²SCAN": 0.68}, "phonon_energy_meV": {"HSE06": 65, "DD-r²SCAN": 73, "HISS": 75, "r²SCAN": 60}, "Huang_Rhys_factor": {"HSE06": 10.0, "DD-r²SCAN": 10.0, "HISS": 10.0, "r²SCAN": 9.8}}], "electron_capture": {"reaction": "Si_Al–Ti_Al(+1) + e⁻ → Si_Al–Ti_Al(0)", "centre": "attractive", "energy_released_eV": {"HSE06": 1.23, "DD-r²SCAN": 1.88, "HISS": 1.9, "r²SCAN": 1.09}, "barrier_on_the_curves_eV": {"r²SCAN": 0.07}, "Marcus's_barrier_eV": {"HSE06": 0.07, "DD-r²SCAN": 0.34, "HISS": 0.31, "r²SCAN": 0.05}, "emitted_light_eV": {"HSE06": 0.5, "DD-r²SCAN": 1.08, "HISS": 1.05, "r²SCAN": 0.41}, "its_width_at_0_K_eV": {"DD-r²SCAN": 0.61, "HISS": 0.63}, "absorbed_light_that_frees_the_carrier_eV": {"HSE06": 2.02, "DD-r²SCAN": 2.72, "HISS": 2.78, "r²SCAN": 1.82}, "doubts_on_the_cross_section": "An attractive centre often captures much faster through its hydrogen-like states.", "direct_multiphonon_cross_section_at_300_K_cm²": {"HSE06": 3.6e-15, "DD-r²SCAN": 5e-17, "HISS": 8.6e-17, "r²SCAN": 5.7e-15}, "its_range_among_the_hybrids_in_decades": 1.9, "in_HSE06": {"coupling_eV_per_u½Å": 0.034, "coupling_taken_at": "Si_Al–Ti_Al(0)", "Sommerfeld_factor_at_300_K": 11.0, "coefficient_at_300_K_cm³_per_s": 7.6e-08, "cross_section_cm²": {"150 K": 6.5e-15, "450 K": 2.8e-15}, "its_activation_energy_near_300_K_eV": -0.02}}, "hole_capture": {"reaction": "Si_Al–Ti_Al(0) + h⁺ → Si_Al–Ti_Al(+1)", "centre": "neutral", "energy_released_eV": {"HSE06": 4.36, "DD-r²SCAN": 4.77, "HISS": 4.72, "r²SCAN": 3.82}, "barrier_rests_on_an_extended_curve_in": "HSE06 and r²SCAN", "barrier_on_the_curves_eV": {"HSE06": "over 2.5", "DD-r²SCAN": "over 2.5", "HISS": "over 2.5", "r²SCAN": "over 2.5"}, "Marcus's_barrier_eV": {"HSE06": "over 2.5", "DD-r²SCAN": "over 2.5", "HISS": "over 2.5", "r²SCAN": "over 2.5"}, "emitted_light_eV": {"HSE06": 3.58, "DD-r²SCAN": 3.92, "HISS": 3.84, "r²SCAN": 3.08}, "its_width_at_0_K_eV": {"HSE06": 0.59, "DD-r²SCAN": 0.63, "HISS": 0.64, "r²SCAN": 0.56}, "absorbed_light_that_frees_the_carrier_eV": {"HSE06": 5.1, "DD-r²SCAN": 5.57, "HISS": 5.57, "r²SCAN": 4.5}, "doubts_on_the_cross_section": "In HSE06 the capture releases over three times its relaxation energy, where one vibration gives far too little, and other routes usually take over.", "direct_multiphonon_cross_section_at_300_K_cm²": {"HSE06": "under 1e-24", "DD-r²SCAN": "under 1e-24", "HISS": "under 1e-24", "r²SCAN": "under 1e-24"}, "in_HSE06": {"coupling_eV_per_u½Å": 0.0048, "coupling_taken_at": "Si_Al–Ti_Al(+1)", "Sommerfeld_factor_at_300_K": 1.0}}, "agreement_between_methods": {"the_level_lies": {"in the gap's upper half": "HSE06, DD-r²SCAN, HISS and r²SCAN"}, "the_lower_barrier_on_the_curves_is": {"the electron's": "HSE06, DD-r²SCAN, HISS and r²SCAN"}, "the_electron's_capture_is": {"inverted": "HSE06, DD-r²SCAN, HISS and r²SCAN"}, "the_hole's_capture_is": {"inverted": "HSE06, DD-r²SCAN, HISS and r²SCAN"}, "range_of_λ_among_the_hybrids_as_percent_of_its_mean": 13}, "atoms_in_HSE06": {"orbital_that_takes_the_carrier": "By Löwdin's projections at x = 0.5 and one k-point, which can make like atoms differ, it has 83% on Ti1 (mostly d), and 1% on the half of the atoms that is furthest from the defect.", "bonds_and_near_distances_that_change_most_Å_from_+1_to_0": ["N7–Ti1 2.055 → 2.181", "N5–Ti1 1.951 → 2.062", "N6–Ti1 1.972 → 2.057", "N8–Ti1 2.884 → 2.808", "N1–Ti1 2.062 → 2.125", "Al1–N5 1.903 → 1.852"], "columns": "atom | place at x = 0, in Å from the defect's middle | move to x = 1, in Å | moments at x = 0 and 1, in μB | Bader charges likewise", "nearest_atoms": ["Ti1 | 0.80 1.38 -0.07 | -0.02 -0.02 -0.07 | 0.82 1.51 | 1.85 1.48", "Si1 | -0.80 -1.38 0.07 | -0.02 0.00 0.00 | 0.01 0.02 | 3.13 3.13", "N1 | -0.87 0.26 -0.54 | -0.10 -0.04 -0.01 | 0.02 0.05 | -2.34 -2.41", "N2 | -2.25 -2.22 -0.50 | -0.02 -0.03 0.00 | 0.00 0.00 | -2.46 -2.46", "N3 | -0.78 -1.35 1.84 | -0.01 -0.01 0.00 | 0.00 0.00 | -2.46 -2.46", "N4 | 0.68 -2.19 -0.50 | -0.01 0.00 0.00 | 0.00 0.00 | -2.46 -2.46", "N5 | 0.79 3.27 -0.55 | 0.01 0.10 -0.03 | 0.00 0.04 | -2.29 -2.39", "N6 | 2.43 0.39 -0.57 | 0.09 -0.03 -0.01 | 0.02 0.04 | -2.30 -2.38", "N7 | 0.78 1.36 1.99 | 0.00 -0.01 0.06 | 0.03 0.04 | -2.33 -2.41", "N8 | 0.78 1.34 -2.95 | 0.01 0.00 0.01 | 0.00 0.01 | -2.47 -2.49", "Al1 | 0.78 3.18 -2.45 | 0.00 0.01 0.03 | 0.01 0.03 | 2.48 2.48"]}, "curves_in_HSE06": {"columns": "x | Q in u½Å | the cell's energy in eV above its own minimum, of Si_Al–Ti_Al(+1) | of Si_Al–Ti_Al(0). Brackets mark a point that the curve leaves out, as one charge's electrons are changing their state there or before it, and a dash one that wasn't obtained.", "points": ["-1.94 | -1.98 | 2.605 | –", "-1.44 | -1.47 | 1.410 | (2.988)", "-0.96 | -0.98 | 0.611 | 2.061", "-0.48 | -0.49 | 0.148 | 1.180", "0.00 | 0.00 | 0.000 | 0.538", "0.25 | 0.26 | 0.038 | 0.301", "0.50 | 0.51 | 0.151 | 0.133", "0.75 | 0.77 | 0.334 | 0.033", "1.00 | 1.02 | 0.584 | 0.000", "1.51 | 1.55 | 1.296 | 0.136", "2.08 | 2.13 | 2.363 | 0.591", "2.68 | 2.73 | 3.764 | 1.389", "3.32 | 3.39 | (5.546) | 2.586"]}, "host_crystal": {"primitive_cell_Å": ["3.1071 0.0000 0.0000", "-1.5536 2.6908 0.0000", "0.0000 0.0000 4.9789"], "supercell_matrix": [[-4, 0, 0], [1, -2, 2], [2, 5, 0]], "nearest_image_Å": 12.4, "means_over_directions_in_r²SCAN": {"optical_permittivity": 4.24, "static_permittivity": 8.23, "mean_longitudinal_optical_phonon_meV": 113}, "masses_of_one_band_and_valley_in_HSE06": {"electron": {"density_of_states": 0.3, "harmonic_mean": 0.3}, "hole": {"density_of_states": 1.6, "harmonic_mean": 0.64}}}, "run_times": ["HSE06 relaxation and search for lower electronic states in our DFT code, 3 runs (160 atoms): 26 to 35 s each on one H100.", "HSE06 in our DFT code: both charges' relaxations, the points of both curves, and the searches for lower electronic states (160 atoms): 212 s on one H100.", "HSE06 relaxation of the perfect supercell, and band edges in the primitive cell, in our DFT code (160 atoms): 16 s on one H200.", "HSE06 electron–phonon couplings with the band edges in our DFT code (160 atoms): 125 s on one H100.", "DD-r²SCAN in our DFT code: both charges' relaxations, the points of both curves, and the searches for lower electronic states (160 atoms): 288 s on one H100.", "DD-r²SCAN relaxation of the perfect supercell, and band edges in the primitive cell, in our DFT code (160 atoms): 17 s on one H200.", "HISS in our DFT code: both charges' relaxations, the points of both curves, and the searches for lower electronic states (160 atoms): 282 s on one H100.", "HISS relaxation of the perfect supercell, and band edges in the primitive cell, in our DFT code (160 atoms): 34 s on one H200.", "r²SCAN in our DFT code: both charges' relaxations, the points of both curves, and the searches for lower electronic states (160 atoms): 843 s on 32 vCPUs (AMD EPYC 9755).", "r²SCAN relaxation of the perfect supercell, and band edges in the primitive cell, in our DFT code (160 atoms): 12 s on one H200."]}